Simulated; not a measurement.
{"material": "P4/nmm TaMoN(001) on P2₁3 PtAl(100)", "family": "joints between two conductors", "design": {"substrate": "PtAl", "film": "TaMoN", "fit": 1}, "method": "One abrupt interface between two stoichiometric slabs in vacuum, at 0 K, with the film strained to the substrate. Indices are on the axes of each space group's standard setting. Each crystal was relaxed beforehand in r²SCAN+rVV10 in VASP. The learned potential PET-MAD ranked its faces and endings, and with D3 chose the arrangement, and but for magnetic metals and some other magnets set the film's thinning and inner displacements and each slab's far face, which DFT holds as they are. r²SCAN+rVV10 in our DFT code (PAW, 480 eV, dipole correction) relaxed up to 6 Å on each side of the interface, and the same atoms of each slab alone, for up to three pairs of endings. The values are those of the pair with the highest work of separation less the cost of its two cuts, which is the potential's less what the bare slabs gain in DFT.", "check_against_measurements": {"summary": "The works were compared with published values for 30 pairs. The 6 pairs of solid elements, whose values rest on estimated surface energies, were 0.27 J/m² off (root mean square), but the 24 of a metal on a carbide, nitride or boride, mostly measured as liquid drops and then raised by 28% (the median by which the solid metals' calculated surface energies exceed their liquids' measured surface tensions), were 1.3 J/m² too high on average, and their differences hardly beat predicting none (1.15 against 1.26 J/m²). The work functions of 41 faces, nearly all of elements, were 0.31 eV off, and 0.11 eV too low on average. Works between other compounds, and the distance, are unchecked. About a fifth of the library was added after this comparison: most of its magnets, ordered alloys and semimetals, every crystal of over 24 atoms, and those with Pr, Nd or a noble gas.", "properties": {"work of separation": {"bar": "missed, with an error in a change of 1.18 J/m², against a bar of 0.45 and 1.44 for predicting no change", "least_change_taken_as_resolved": "1.45 J/m²"}, "contact potential": {"bar": "missed, with an error in a change of 0.41 eV, against a bar of 0.30 and 0.82 for predicting no change", "least_change_taken_as_resolved": "0.45 eV"}}}, "warnings": ["Nothing tests how far the two crystals would react in time, or whether this interface could be grown. Other faces, endings or oxygen contents can give very different values."], "substrate": {"formula": "PtAl", "space_group": "P2_13", "lattice_lengths_A": [4.869, 4.869, 4.869], "face": "(100)", "cells_in_the_ending": 1, "outer_planes_before_relaxing": "PtAl, PtAl at 0.9 Å, PtAl at 2.4 Å", "on_the_relaxed_bare_face": "each element's outermost atom lies at a depth of 0.0 Å for Al and 0.0 Å for Pt", "bare_work_function_eV": 4.55}, "film": {"formula": "TaMoN", "space_group": "P4/nmm", "lattice_lengths_A": [3.072, 3.072, 7.81], "face": "(001)", "cells_in_the_ending": 1, "outer_planes_before_relaxing": "N, Ta at 0.3 Å, Mo at 2.2 Å", "on_the_relaxed_bare_face": "each element's outermost atom lies at a depth of 0.0 Å for N, 0.4 Å for Ta and 2.2 Å for Mo", "note": "The lattice lengths are the unstrained crystal's, and the bare levels the strained film's.", "bare_work_function_eV": 2.71}, "fit": "5 cells of TaMoN(001) on 2 of PtAl(100), with [2-10] along [011], in 47.4 Å² and 100 atoms; the film is strained by +0.2% and +0.2% in the plane and +0.0% along its normal", "values": {"work_of_separation_J_per_m2": 1.75, "shortest_distance_across_A": 2.1, "contact_potential_eV": -1.84}, "standard_errors": {}, "definitions": {"work_of_separation_J_per_m2": "The energy to part the interface into two relaxed slabs, with the film still strained.", "shortest_distance_across_A": "The shortest distance between an atom of the substrate and one of the film.", "contact_potential_eV": "The film's work function less the substrate's, on the bare faces that join."}, "search": ["the learned potential PET-MAD, with D3's dispersion, relaxed 32 placings, and has a work of separation of 1.78 J/m² for this one", "PtAl ends, before relaxing and in one cell of its face, in PtAl, PtAl at 0.9 Å, PtAl at 2.4 Å", "TaMoN ends, before relaxing and in one cell of its face, in N, Ta at 0.3 Å, Mo at 2.2 Å"], "other_endings": [], "bonding": "shortest distance across 2.10 Å (N–Al, the film's atom first); contacts within 1.17 times their covalent radii and 0.7 Å of both atoms' shortest: N–Al 2.1 per nm² at 2.10 Å, N–Pt 2.1 per nm² at 2.24 Å, Ta–Pt 4.2 per nm² at 2.73–3.26 Å, Ta–Al 2.1 per nm² at 2.84 Å", "structure": {"cell_A": [[4.869, 4.869, 0.0], [-4.869, 4.869, 0.0], [0.0, 0.0, 40.32]], "symbols": "Pt Al Al Pt Pt Al Al Pt Pt Al Al Pt Pt Al Al Pt Pt Al Al Pt Pt Al Al Pt Pt Al Al Pt Pt Al Al Pt Pt Al Al Pt Pt Al Al Pt N Ta Mo Mo Ta N N Ta Mo Mo Ta N N Ta Mo Mo Ta N N Ta Mo Mo Ta N N Ta Mo Mo Ta N N Ta Mo Mo Ta N N Ta Mo Mo Ta N N Ta Mo Mo Ta N N Ta Mo Mo Ta N N Ta Mo Mo Ta N", "substrate_atoms": 40, "positions_from_the_learned_potential_A": [[1.98, 2.85, 7.0], [-0.49, 6.84, 6.95], [-2.85, 5.32, 7.68], [-0.42, 9.28, 7.78], [0.47, 1.95, 9.37], [-1.95, 7.77, 9.31], [0.46, 4.39, 10.21], [-1.98, 5.33, 10.22], [1.97, 2.9, 11.73], [-0.46, 6.85, 11.74], [-2.91, 5.33, 12.63], [-0.46, 9.27, 12.65], [0.46, 1.96, 14.16], [-1.96, 7.76, 14.17], [0.53, 4.37, 14.97], [-2.0, 5.34, 15.03], [2.04, 2.86, 16.63], [-0.46, 6.86, 16.66], [-2.85, 5.36, 17.62], [4.4, 4.5, 17.53], [1.98, 7.72, 7.0], [-0.49, 1.97, 6.95], [2.02, 5.32, 7.68], [-0.42, 4.41, 7.78], [0.47, 6.82, 9.37], [-1.95, 2.9, 9.31], [0.46, 9.26, 10.21], [2.89, 5.33, 10.22], [-2.9, 2.9, 11.73], [-0.46, 1.98, 11.74], [1.97, 5.35, 12.63], [-0.47, 4.4, 12.63], [0.46, 6.84, 14.17], [-1.99, 2.92, 14.19], [-4.4, 4.4, 15.13], [2.92, 5.35, 15.03], [1.92, 7.82, 16.69], [-0.43, 1.95, 16.65], [1.83, 5.36, 17.3], [-0.52, 4.37, 17.25], [1.27, 8.21, 33.37], [0.29, 6.27, 33.01], [1.27, 8.21, 31.18], [0.3, 6.26, 29.7], [1.27, 8.22, 27.86], [0.3, 6.27, 27.52], [1.27, 8.22, 25.61], [0.3, 6.27, 25.27], [1.27, 8.22, 23.44], [0.28, 6.28, 21.95], [1.28, 8.16, 19.93], [0.3, 6.28, 19.83], [0.29, 1.4, 33.37], [4.19, 4.32, 33.01], [0.3, 1.4, 31.18], [4.19, 4.32, 29.7], [0.3, 1.4, 27.86], [4.2, 4.32, 27.52], [0.3, 1.4, 25.61], [4.2, 4.32, 25.27], [0.31, 1.39, 23.43], [4.21, 4.31, 21.97], [0.25, 1.4, 20.03], [4.17, 4.3, 19.84], [-1.66, 7.24, 33.37], [-2.63, 5.29, 33.01], [-1.65, 7.24, 31.18], [-2.63, 5.29, 29.7], [-1.65, 7.24, 27.86], [-2.62, 5.3, 27.52], [-1.65, 7.24, 25.61], [-2.62, 5.3, 25.27], [-1.65, 7.23, 23.43], [-2.63, 5.28, 21.88], [-1.67, 7.27, 20.03], [-2.64, 5.32, 19.68], [2.24, 5.29, 33.37], [1.27, 3.34, 33.01], [2.24, 5.29, 31.18], [1.27, 3.34, 29.7], [2.25, 5.3, 27.86], [1.27, 3.35, 27.52], [2.25, 5.3, 25.61], [1.27, 3.35, 25.27], [2.24, 5.3, 23.44], [1.27, 3.34, 21.98], [2.27, 5.3, 20.1], [1.29, 3.33, 19.86], [-0.68, 4.32, 33.37], [-1.65, 2.37, 33.01], [-0.68, 4.32, 31.18], [-1.65, 2.37, 29.7], [-0.67, 4.32, 27.86], [-1.65, 2.37, 27.52], [-0.67, 4.32, 25.61], [-1.65, 2.37, 25.27], [-0.69, 4.32, 23.44], [-1.65, 2.39, 21.96], [-0.61, 4.33, 19.94], [-1.65, 2.37, 19.83]], "relaxed_positions_A": [[1.98, 2.85, 7.0], [-0.49, 6.84, 6.95], [-2.85, 5.32, 7.68], [-0.42, 9.28, 7.78], [0.47, 1.95, 9.37], [-1.95, 7.77, 9.31], [0.46, 4.39, 10.21], [-1.98, 5.33, 10.22], [1.97, 2.9, 11.73], [-0.46, 6.85, 11.74], [-2.93, 5.34, 12.63], [-0.48, 9.28, 12.63], [0.42, 1.98, 14.17], [-2.0, 7.78, 14.17], [0.47, 4.41, 14.96], [-2.07, 5.37, 15.04], [1.94, 2.88, 16.59], [-0.54, 6.91, 16.64], [-2.94, 5.34, 17.59], [4.27, 4.52, 17.57], [1.98, 7.72, 7.0], [-0.49, 1.97, 6.95], [2.02, 5.32, 7.68], [-0.42, 4.41, 7.78], [0.47, 6.82, 9.37], [-1.95, 2.9, 9.31], [0.46, 9.26, 10.21], [2.89, 5.33, 10.22], [-2.9, 2.9, 11.73], [-0.46, 1.98, 11.74], [1.95, 5.35, 12.63], [-0.49, 4.41, 12.62], [0.42, 6.87, 14.17], [-2.02, 2.94, 14.21], [-4.48, 4.43, 15.13], [2.87, 5.37, 15.05], [1.83, 7.83, 16.68], [-0.51, 1.97, 16.72], [1.72, 5.38, 17.31], [-0.6, 4.4, 17.2], [1.43, 8.1, 33.34], [0.45, 6.15, 32.98], [1.43, 8.1, 31.15], [0.46, 6.15, 29.67], [1.44, 8.1, 27.84], [0.46, 6.15, 27.5], [1.44, 8.1, 25.58], [0.46, 6.15, 25.24], [1.43, 8.11, 23.4], [0.45, 6.16, 21.91], [1.48, 8.03, 19.91], [0.49, 6.15, 19.79], [0.45, 1.28, 33.34], [4.35, 4.2, 32.98], [0.46, 1.28, 31.15], [4.35, 4.2, 29.67], [0.46, 1.29, 27.84], [4.36, 4.21, 27.5], [0.46, 1.29, 25.58], [4.36, 4.21, 25.24], [0.47, 1.28, 23.4], [4.38, 4.2, 21.93], [0.41, 1.28, 20.0], [4.36, 4.16, 19.79], [-1.5, 7.12, 33.34], [-2.47, 5.18, 32.98], [-1.49, 7.12, 31.15], [-2.46, 5.17, 29.67], [-1.49, 7.13, 27.84], [-2.46, 5.18, 27.5], [-1.49, 7.13, 25.58], [-2.46, 5.18, 25.24], [-1.49, 7.12, 23.4], [-2.46, 5.17, 21.84], [-1.51, 7.13, 19.99], [-2.49, 5.19, 19.63], [2.4, 5.18, 33.34], [1.43, 3.23, 32.98], [2.4, 5.18, 31.15], [1.43, 3.23, 29.67], [2.41, 5.18, 27.84], [1.44, 3.23, 27.5], [2.41, 5.18, 25.58], [1.44, 3.23, 25.24], [2.41, 5.18, 23.4], [1.44, 3.22, 21.94], [2.46, 5.16, 20.04], [1.45, 3.22, 19.82], [-0.52, 4.2, 33.34], [-1.49, 2.25, 32.98], [-0.52, 4.2, 31.15], [-1.49, 2.25, 29.67], [-0.51, 4.21, 27.84], [-1.49, 2.26, 27.5], [-0.51, 4.21, 25.58], [-1.49, 2.26, 25.24], [-0.52, 4.21, 23.4], [-1.49, 2.27, 21.92], [-0.43, 4.2, 19.92], [-1.46, 2.25, 19.79]], "largest_force_eV_per_A": 0.041}, "run_times": ["structure search with the learned potential PET-MAD and D3 (100 atoms): 154 s on 16 vCPUs (AMD EPYC).", "r²SCAN+rVV10 relaxation of a slab in our DFT code, 3 runs (40 to 100 atoms): 58 to 284 s each on 16 vCPUs (Intel Xeon).", "r²SCAN+rVV10 single point of a slab in our DFT code, 3 runs (40 to 100 atoms): 50 to 260 s each on 16 vCPUs (Intel Xeon)."]}